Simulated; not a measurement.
{"formula": "SnGe2F6", "space_group": "C2/c", "property": "effective masses", "method": {"name": "r²SCAN+rVV10 without spin–orbit coupling or phonons, as the bare bands' conductivity masses, averaged over each edge's carriers at 300 K", "program": "The DFT code and BoltzTraP2 26.3.1", "known_error": "In our tests against HSE06 with spin–orbit coupling, r²SCAN's mean masses were 8% off for the electrons of 12 semiconductors and 13% off for the holes of nine, which were mostly too light."}, "notes": ["A carrier's mass is the harmonic mean over directions.", "The distance to the next band is the least at one k-point, among the states within 0.1 eV of the edge.", "Coordinates of k are in the reciprocal axes of the conventional cell.", "The remaining notes are on the crystal's structure and ground state.", "The gap of a halide in r²SCAN+rVV10 is typically 25 to 35% too narrow, by our tests."], "caution": "The crystal's structure or ground state is in some doubt; see the notes after the results.", "values": {"electron_mass_mₑ": 1.1, "electron_masses_by_direction_mₑ": {"at 6° from a": 0.91, "along b": 1.1, "at 6° from the normal to the ab plane": 1.4}, "electron_density_of_states_mass_mₑ": 1.7, "effective_density_of_conduction_states_at_300_K_per_cm3": 5.6e+19, "conduction_bottom_at": "near k = (0.12, 0, −0.54)", "distance_to_the_next_conduction_band_eV": 0.0, "hole_mass_mₑ": 2.1, "hole_masses_by_direction_mₑ": {"normal to the ab plane": 1.1, "along a": 2.5, "along b": 12}, "hole_density_of_states_mass_mₑ": 4.0, "effective_density_of_valence_states_at_300_K_per_cm3": 2e+20, "valence_top_at": "near k = (0.42, 0, 0.08)", "distance_to_the_next_valence_band_eV": 0.32}, "structure": {"cell": {"a": 10.652, "b": 9.67, "c": 7.577, "beta": 132.75}, "sites": [["Sn", "4e", 0, 0.1089, 0.25], ["Ge", "8f", 0.1555, 0.3749, 0.0901], ["F", "8f", 0.1058, 0.0701, 0.7139], ["F", "8f", 0.2062, 0.4032, 0.3788], ["F", "8f", 0.2293, 0.1965, 0.183]], "relaxed_in": "r²SCAN+rVV10", "starting_structure": "a calculated one from the Alexandria database"}, "ground_state": {"method": "r²SCAN+rVV10", "program": "dft", "energy_above_hull_meV_per_atom": 81, "magnetic_order": "none"}, "notes_on_the_results": {"notes": ["The remaining notes are on the crystal's structure and ground state.", "Started from a learned potential's guess instead, DFT relaxes the crystal into another form, with space group C2/c and 17.38 Å³ per atom, which is 10 meV per atom lower, and which the energy above the hull doesn't count."]}, "run_times": {"this_property": ["r²SCAN+rVV10 single point with band energies, 6 runs (18 atoms, 32 k-points): from 8 s (bands at 60 k-points) to 24 s (bands at 320 k-points) on 16 vCPUs (AMD EPYC), summing to 99 s.", "r²SCAN+rVV10 single point with band energies (18 atoms, 32 k-points, bands at 1 k-point): 13 s on 4 vCPUs (AMD EPYC).", "BoltzTraP2, band interpolation and Boltzmann transport (18 atoms, 4 bands, 629 irreducible k-points): 25 s on 4 vCPUs (AMD EPYC).", "Together these used 29 vCPU-minutes."]}}